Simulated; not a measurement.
{"formula": "C14H18I2N2P2", "space_group": "P2_1", "property": "band gap", "method": {"name": "HSE06, without phonons or spin–orbit coupling, but for the values that name the coupling", "program": "dft", "known_error": ""}, "notes": ["The change that spin–orbit coupling makes to the gap is from HSE06 made self-consistent with it.", "Coordinates of k are in the reciprocal axes of the conventional cell."], "structure": {"cell": {"a": 7.321, "b": 8.836, "c": 13.45, "beta": 100.32}, "sites": [["C", "2a", 0.0116, 0, 0.1881], ["C", "2a", 0.022, 0.1479, 0.157], ["C", "2a", 0.0243, 0.4837, 0.535], ["C", "2a", 0.089, 0.6949, 0.9341], ["C", "2a", 0.11, 0.395, 0.8692], ["C", "2a", 0.1247, 0.2445, 0.8332], ["C", "2a", 0.2292, 0.1461, 0.4372], ["C", "2a", 0.2035, 0.594, 0.9932], ["C", "2a", 0.2184, 0.4418, 0.9627], ["C", "2a", 0.2402, 0.1427, 0.8921], ["C", "2a", 0.3355, 0.3345, 0.0204], ["C", "2a", 0.3431, 0.1885, 0.9859], ["C", "2a", 0.4251, 0.9188, 0.1989], ["C", "2a", 0.5022, 0.8972, 0.3824], ["H", "2a", 0.0361, 0.9703, 0.5449], ["H", "2a", 0.0808, 0.8114, 0.9581], ["H", "2a", 0.1028, 0.3825, 0.5611], ["H", "2a", 0.1155, 0.2278, 0.2015], ["H", "2a", 0.1343, 0.2426, 0.4252], ["H", "2a", 0.1179, 0.5815, 0.5449], ["H", "2a", 0.2556, 0.0287, 0.8645], ["H", "2a", 0.2912, 0.1377, 0.5172], ["H", "2a", 0.2852, 0.6298, 0.0646], ["H", "2a", 0.3385, 0.1633, 0.3932], ["H", "2a", 0.3119, 0.9365, 0.1355], ["H", "2a", 0.4182, 0.3674, 0.0926], ["H", "2a", 0.4334, 0.1075, 0.0308], ["H", "2a", 0.4428, 0.8772, 0.45], ["H", "2a", 0.4062, 0.4957, 0.6054], ["H", "2a", 0.4182, 0.2976, 0.6324], ["H", "2a", 0.4887, 0.8084, 0.1908], ["H", "2a", 0.4713, 0.5079, 0.8016], ["P", "2a", 0.0179, 0.2044, 0.7028], ["P", "2a", 0.1375, 0.9214, 0.3023], ["N", "2a", 0.1259, 0.0064, 0.4086], ["N", "2a", 0.3577, 0.9262, 0.2944], ["I", "2a", 0.2641, 0.5364, 0.2948], ["I", "2a", 0.3535, 0.8275, 0.6937]], "relaxed_in": "r²SCAN+rVV10", "starting_structure": "a measured one from the Crystallography Open Database"}, "values": {"band_gap_eV": 2.75, "gap_type": "indirect", "valence_top_at": "zone-boundary point k = (0, 0.5, 0.5)", "conduction_bottom_at": "zone-boundary point k = (0.5, 0, −0.5)", "least_direct_gap_eV": 2.8, "least_direct_gap_at": "zone-boundary point k = (0.5, 0, 0)", "band_gap_with_spin_orbit_eV": 2.61, "least_direct_gap_with_spin_orbit_eV": 2.67}, "ground_state": {"method": "r²SCAN+rVV10", "program": "dft", "energy_above_hull_meV_per_atom": 170, "band_gap_eV": 2.18, "band_gap_with_spin_orbit_eV": 2.05, "magnetic_order": "none"}, "notes_on_the_results": {"notes": ["The remaining notes are on the crystal's structure and ground state.", "Its volume ends 7% smaller than in the measured structure from which it began. The calculation leaves out thermal and zero-point expansion."]}, "run_times": {"this_property": ["HSE06 single point with band energies (76 atoms, 12 k-points, bands at 7 k-points): 97 s on 32 vCPUs (Intel Xeon).", "HSE06 single point with band energies (76 atoms, 4 k-points, bands at 3 k-points): 1.8 min on 16 vCPUs (Intel Xeon).", "HSE06+SOC single point with band energies (76 atoms, 4 k-points, bands at 3 k-points): 5.5 min on 32 vCPUs (Intel Xeon).", "Together these used 4.3 vCPU-hours."]}}